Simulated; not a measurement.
{"formula": "SrCu2GeS4", "space_group": "C2", "property": "phonon spectrum", "method": {"name": "harmonic phonons by finite displacements in r²SCAN", "program": "The DFT code for the forces and phonopy 4.13 for the dynamical matrices, with our own scripts for the force constants, their interpolation and the sums", "known_error": "In our tests of r²SCAN on insulators without moments, the highest optical frequency at Γ, without any longitudinal shift, was typically 1.3% from the measured one (91 crystals) and the entropy at 298 K 1.2% (62), with nine in ten within about 6 and 4%, but one soft polar mode was 30% too low. Those tests had phonopy's usual interpolation, and not this one, which hasn't been tested against measurement. It's least sure for the softest sound waves, which it can make too stiff or too soft, and so for the displacements, above all in layers, chains or molecules."}, "notes": ["The force constants are from frozen waves at 6 distinct wavevectors, on a superlattice that is at least 11 Å across.", "The LO–TO splitting is from Born charges and ε∞ found by perturbation theory with r²SCAN.", "The optical frequencies at Γ are without the shift of the longitudinal modes.", "The sums over the modes are given whether or not the crystal survives to each temperature, and leave out anharmonicity and thermal expansion.", "An instability between the calculated wavevectors could be missed, as could a weak one to a uniform strain.", "The Debye temperature is that of a Debye spectrum with the same mean frequency, and can lie far from the usual one, which rests on the sound waves.", "Wavevectors q are in the reciprocal axes of the conventional cell.", "The remaining notes are on the crystal's structure and ground state.", "r²SCAN puts Cu's and Ag's filled d levels too high, so such a compound's gap is typically 0.6 to 1.1 eV too narrow, and can close."], "values": {"has_imaginary_modes": false, "highest_frequency_cm-1": 411, "optical_frequencies_at_gamma_cm-1": [59, 64, 64, 86, 86, 111, 123, 141, 146, 167, 177, 194, 212, 284, 287, 312, 320, 351, 377, 395, 401], "highest_longitudinal_frequency_at_gamma_cm-1": 411, "frequencies_at_zone_boundary_cm-1": {"q = (1/2, 1/2, 1/2)": [36, 50, 60, 70, 71, 82, 94, 95, 115, 123, 137, 148, 160, 168, 198, 211, 285, 293, 312, 328, 353, 383, 394, 401], "q = (1/2, 1/2, 0)": [38, 53, 63, 71, 79, 85, 90, 97, 108, 125, 134, 141, 161, 168, 198, 217, 285, 293, 312, 328, 354, 384, 394, 402], "q = (0, 0, 1/2)": [41, 46, 57, 63, 70, 71, 89, 98, 118, 127, 136, 137, 165, 179, 201, 218, 276, 296, 312, 323, 351, 389, 395, 403], "q = (1, 0, 1/2)": [47, 58, 67, 70, 75, 78, 92, 93, 113, 121, 136, 153, 157, 184, 203, 212, 265, 289, 323, 324, 367, 377, 393, 399], "q = (1, 0, 0)": [56, 64, 65, 72, 82, 83, 96, 100, 106, 121, 129, 149, 161, 187, 208, 212, 256, 298, 324, 324, 363, 388, 393, 400]}, "dispersion_cm-1": {"(ζ, 0, 0)": {"ζ = 0": [0, 0, 0, 59, 64, 65, 86, 86, 115, 124, 141, 151, 168, 177, 194, 241, 284, 287, 320, 321, 351, 381, 395, 409], "ζ = 1/4*": [25, 28, 37, 62, 65, 70, 85, 87, 113, 123, 140, 150, 164, 180, 196, 238, 277, 291, 320, 322, 353, 382, 395, 407], "ζ = 1/2*": [44, 49, 52, 69, 71, 85, 87, 93, 109, 118, 138, 149, 157, 184, 198, 231, 267, 295, 322, 324, 357, 384, 394, 404], "ζ = 3/4*": [53, 60, 63, 71, 77, 86, 93, 100, 111, 115, 133, 151, 156, 186, 202, 221, 259, 297, 323, 324, 362, 386, 393, 401], "ζ = 1": [56, 64, 65, 72, 82, 83, 96, 100, 106, 121, 129, 149, 161, 187, 208, 212, 256, 298, 324, 324, 363, 388, 393, 400]}, "(0, ζ, 0)": {"ζ = 0": [0, 0, 0, 59, 64, 65, 86, 90, 111, 123, 146, 146, 167, 179, 202, 212, 284, 288, 312, 326, 351, 377, 401, 410], "ζ = 1/4*": [30, 37, 52, 63, 67, 69, 86, 99, 106, 116, 144, 145, 168, 169, 199, 212, 286, 293, 312, 323, 354, 379, 398, 408], "ζ = 1/2*": [46, 51, 61, 68, 70, 86, 86, 97, 109, 124, 136, 147, 159, 168, 200, 211, 284, 294, 314, 327, 356, 382, 393, 403], "ζ = 3/4*": [49, 60, 66, 69, 76, 86, 93, 103, 109, 116, 131, 149, 164, 179, 207, 210, 267, 296, 321, 327, 360, 386, 392, 400], "ζ = 1": [56, 64, 65, 72, 82, 83, 96, 100, 106, 121, 129, 149, 161, 187, 208, 212, 256, 298, 324, 324, 363, 388, 393, 400]}, "(0, 0, ζ)": {"ζ = 0": [0, 0, 0, 59, 64, 68, 86, 86, 122, 126, 141, 146, 175, 177, 194, 226, 285, 287, 313, 320, 351, 393, 395, 402], "ζ = 1/8*": [15, 18, 28, 58, 64, 68, 85, 87, 122, 126, 141, 144, 174, 178, 195, 225, 282, 289, 313, 320, 351, 392, 395, 402], "ζ = 1/4*": [28, 34, 50, 58, 65, 70, 86, 89, 121, 125, 139, 141, 171, 179, 198, 222, 279, 292, 313, 321, 351, 391, 395, 402], "ζ = 3/8*": [37, 43, 57, 61, 67, 73, 88, 94, 119, 126, 137, 138, 167, 179, 200, 219, 277, 295, 312, 322, 351, 390, 395, 403], "ζ = 1/2": [41, 46, 57, 63, 70, 71, 89, 98, 118, 127, 136, 137, 165, 179, 201, 218, 276, 296, 312, 323, 351, 389, 395, 403]}}, "density_of_states": {"bin_width_cm-1": 25, "percent_of_modes": [0, 5, 15, 12, 9, 8, 7, 5, 5, 0, 1, 7, 6, 2, 4, 9, 4]}, "mean_frequency_cm-1": 191, "mean_frequency_by_element_cm-1": {"Sr": 96, "Cu": 112, "Ge": 208, "S": 249}, "debye_temperature_of_the_mean_frequency_K": 366, "widest_gap_cm-1": 19, "branch_groups": [{"branches": 14, "range_cm-1": [0, 187], "kinetic_energy_percent": {"Cu": 37, "S": 29, "Sr": 21, "Ge": 13}}, {"branches": 2, "range_cm-1": [194, 241], "kinetic_energy_percent": {"S": 84, "Ge": 11}}, {"branches": 2, "range_cm-1": [256, 299], "kinetic_energy_percent": {"S": 85, "Cu": 12}}, {"branches": 2, "range_cm-1": [312, 332], "kinetic_energy_percent": {"S": 76, "Cu": 21}}, {"branches": 1, "range_cm-1": [351, 367], "kinetic_energy_percent": {"S": 94}}, {"branches": 3, "range_cm-1": [377, 411], "kinetic_energy_percent": {"S": 72, "Ge": 27}}], "zero_point_energy_meV_per_atom": 35.5, "vibrational_free_energy_meV_per_atom": {"50 K": 35, "100 K": 30, "200 K": 10, "298 K": -20, "600 K": -154, "1000 K": -391}, "vibrational_entropy_J_per_K_mol_atoms": {"50 K": 4.8, "100 K": 12.7, "200 K": 25.0, "298 K": 33.8, "600 K": 50.3, "1000 K": 62.9}, "isochoric_heat_capacity_J_per_K_mol_atoms": {"50 K": 8.1, "100 K": 14.7, "200 K": 20.7, "298 K": 22.8, "600 K": 24.4, "1000 K": 24.7}, "isochoric_specific_heat_at_298_K_J_per_g_K": 0.438, "mean_on_site_force_constant_N_per_m": {"Sr": 54, "Cu": 73, "Ge": 253, "S": 140}, "rms_displacement_along_one_axis_at_298_K_Å": {"Sr": 0.117, "Cu": 0.154, "Ge": 0.096, "S": 0.108}, "rms_displacement_along_one_axis_at_0_K_Å": {"Sr": 0.048, "Cu": 0.059, "Ge": 0.042, "S": 0.054}, "rms_displacement_by_axis_at_298_K_Å": {"Sr": {"a": 0.111, "b": 0.127, "c": 0.119}, "Cu": {"a": 0.167, "b": 0.119, "c": 0.142}, "Ge": {"a": 0.092, "b": 0.089, "c": 0.099}, "S": {"a": 0.104, "b": 0.101, "c": 0.107}}}, "structure": {"cell": {"a": 10.274, "b": 6.196, "c": 7.14, "beta": 131.76}, "sites": [["Sr", "2a", 0, 0, 0], ["Cu", "4c", 0.1915, 0.9521, 0.6235], ["Ge", "2b", 0, 0.5046, 0.5], ["S", "4c", 0.1649, 0.7196, 0.8349], ["S", "4c", 0.1693, 0.2846, 0.4922]], "relaxed_in": "r²SCAN", "starting_structure": "a calculated one from the Alexandria database"}, "ground_state": {"method": "r²SCAN", "program": "dft", "energy_above_hull_meV_per_atom": 38, "magnetic_order": "none"}, "notes_on_the_results": {"notes": ["For the interpolation, each force constant, apart from the dipoles' part, which is summed by Ewald's method, is shared among its pair's periodic images, with weights that fall as the seventh power of their distance, and the shares are then adjusted to meet Born and Huang's conditions of rotational invariance and zero stress. That leaves the modes at the superlattice's own wavevectors as they were calculated.", "The zone's boundary is listed only where a wave doubles the cell. The softest mode there has 75% of its kinetic energy on Cu and 12% on Sr. Cu moves furthest.", "The dispersion's lines are in the reciprocal axes of the conventional cell, and run from Γ up to the wave that doubles the primitive cell. A point with * is interpolated, which is least sure for the lowest branches, and can make a real mode imaginary, or an imaginary one real. At ζ = 0 the longitudinal modes have their shift for that direction.", "The remaining notes are on the crystal's structure and ground state.", "The crystal lies 38 meV per atom above another structure of this formula, one from the Materials Project in space group P3_221."]}, "run_times": {"this_property": ["r²SCAN single point, 27 runs (8 atoms, 192 k-points): 36 to 74 s each on 4 vCPUs (Intel Xeon), summing to 26 min.", "r²SCAN single point, 87 runs (16 atoms, 96 k-points): 9 to 39 s each on 16 vCPUs, summing to 35 min.", "r²SCAN DFPT permittivity and Born charges with their ground state (8 atoms, 144 k-points, further k-points of its own for the field's response): 33 s on 16 vCPUs (Intel Xeon).", "phonopy, phonon spectrum and thermal properties from given force constants (8 atoms): 5 s on 4 vCPUs (AMD EPYC).", "phonopy, phonon spectrum and thermal properties from given force constants (8 atoms): 26 s on 1 vCPU (Intel Xeon).", "phonopy, phonon density of states from given force constants (8 atoms): 11 s on 1 vCPU (Intel Xeon).", "phonopy, phonon dispersion from given force constants (8 atoms): 1 s on 1 vCPU (Intel Xeon).", "Together these used 11 vCPU-hours."]}}